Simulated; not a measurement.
{"reaction": "InF3 → InF2 + F", "what": "Loss of F from indium trifluoride as a radical, in the gas", "about": "Each species is calculated as one uncharged molecule in vacuum, in its lowest form found, whatever its form in a real solid, liquid or vapour. Molecules are chosen to fill series, and some have never been made.", "series": ["Loss of F from MF3 as a radical, in the gas", "Loss of X from InF2X as a radical, in the gas", "Loss of X from InX3 as a radical, in the gas", "Loss of F from InF2Z as a radical, in the gas", "Loss of F from InFZ2 as a radical, in the gas", "Loss of F from InFₙMe₃₋ₙ as a radical, in the gas", "Loss of F from InFₙ(OH)₃₋ₙ as a radical, in the gas", "Loss of F from InFₙCl₃₋ₙ as a radical, in the gas", "Loss of F from InFₙH₃₋ₙ as a radical, in the gas", "Loss of F from InFₙ as a radical, in the gas"], "method": {"program": "The DFT code, in Gaussian basis sets, with all electrons and scalar relativity (X2C).", "structures": "Shapes, conformers and spins were searched with the learned potential OrbMol-v2. The lowest few of each spin were then relaxed in PBE0-D3(BJ), which also gave the harmonic vibrations. That used x2c-TZVPPall on C and H, and the energies' basis on other atoms.", "energies": "Single points on those structures, each with a search for lower electronic states, in x2c-TZVPPall (quadruple zeta from K on) with added diffuse functions, and with no counterpoise correction. Open shells are unrestricted, and so is a singlet where that lowers it. Each species has the spin that is lowest in ωB97M-V, which is the main method. ωB97M(2) is a double hybrid.", "CCSD(T)": "On restricted Hartree–Fock orbitals, in x2c-TZVPPall, plus MP2's change on going to x2c-QZVPPall with added diffuse functions. Hf to Hg instead have cc-pwCVTZ-PP and cc-pwCVQZ-PP, with core potentials. The valence is correlated, with any shells just under it, and the rest is frozen. It isn't extrapolated to a complete basis.", "thermal_terms": "An ideal gas at 1 bar, of rigid rotors with PBE0-D3(BJ)'s unscaled harmonic vibrations. The entropy of modes under about 100 cm⁻¹ is damped by Grimme's formula. Only one conformer counts, so entropies and free energies of floppy molecules are rough. All the methods share these terms, and the spin–orbit shift.", "charges_and_bond_orders": "Intrinsic charges and spin populations come from the DFT code's own form of intrinsic atomic orbitals, and bond orders are Wiberg–Mayer indices in similar orbitals.", "spin_orbit_coupling": "Its shift is that of self-consistent two-component PBE0, in a triple-zeta basis with spin–orbit core potentials on heavy atoms. A light degenerate radical has its first-order lowering instead, and a free F, Cl or Br atom has its hydride's shift plus that lowering (an atom's from the DFT code's built-in PBE atom)."}, "check_against_measurements": "This reaction counts as unchecked, as the check had too few cases like it. On 36 measured main-group bond enthalpies (nearly all to H, halogens or alkyls, and none of them to Ga or In), ωB97M-V is off by a mean of 10 kJ/mol (3.1%), and passes the marks that were set beforehand.", "check_of_the_search": "Of 139 random reactions that were searched again, with 2.5 times the effort and other random starts, 0 of 263 species and 2 of 32 saddles came out over 4 kJ/mol lower. The largest fall in a barrier was 41 kJ/mol (13%). The reaction enthalpies moved by a mean of 0.1 kJ/mol (0.04%). That leaves out 1 whose repeat hadn't ended.", "products_less_reactants": {"enthalpy_at_298_K_kJ_per_mol": {"ωB97M-V": 425.8, "PBE0-D3(BJ)": 409.1, "r²SCAN-D4": 417.9, "ωB97M(2)": 424.4, "CCSD(T)": 424.9}, "agreement": "The 5 values agree on its sign. They span 17 kJ/mol, or 4% of ωB97M-V's.", "its_parts_kJ_per_mol": {"ωB97M-V electronic energy": 430.8, "spin–orbit shift": -1.7, "PBE0-D3(BJ) zero-point energy": -6.1, "heating to 298 K": 2.8}, "PBE0-D3(BJ)_entropy_at_298_K_J_per_mol_K": 141, "ωB97M-V_Gibbs_energy_at_1_bar_kJ_per_mol": {"298 K": 384, "500 K": 355, "700 K": 326}, "D3(BJ)_dispersion's_part_of_PBE0's_value_kJ_per_mol": 1.1}, "the_broken_bond_in_PBE0-D3(BJ)": {"ligand": "F", "distances_Å": {"In–F": 1.919}, "bond_order": 0.68, "relaxed_force_constant_N_per_m": 374, "ligand's_intrinsic_charge_e": -0.58, "ligand's_Bader_charge_e": -0.69, "electronic_energy_to_part_the_unrelaxed_fragments_kJ_per_mol": 416, "their_relaxation_afterwards_kJ_per_mol": {"the rest": -3, "the ligand": 0}}, "ceilings_on_the_rate": {"method": "A rough ceiling, as no path was searched: the equilibrium constant, times the rate at which the two products would rejoin if every collision of hard spheres 5 Å across did so, and at most kT/h. A barrier to rejoining, a change of spin or the need to line up makes the real rate lower, perhaps by powers of ten. It's the forward rate alone, in the high-pressure limit, so a small molecule at a reactor's pressure can be far slower, and a surface far faster. The rates aren't checked against measurements, and an error of 10 kJ/mol changes one 8-fold at 300 °C. The methods share their entropies, whose error can be tenfold too, and isn't in the spread.", "200 °C": {"log10_of_the_rate_per_s": {"ωB97M-V": -29.6, "PBE0-D3(BJ)": -27.8, "r²SCAN-D4": -28.8, "ωB97M(2)": -29.5, "CCSD(T)": -29.5}, "spread_across_methods_in_powers_of_ten": 1.8, "in_ωB97M-V": {"set_by": "the products' parting", "ΔH_kJ_per_mol": 426, "log10_of_the_prefactor_of_exp(−ΔH/RT)_per_s": 17.4}}, "300 °C": {"log10_of_the_rate_per_s": {"ωB97M-V": -21.4, "PBE0-D3(BJ)": -19.9, "r²SCAN-D4": -20.7, "ωB97M(2)": -21.3, "CCSD(T)": -21.4}, "spread_across_methods_in_powers_of_ten": 1.5, "in_ωB97M-V": {"set_by": "the products' parting", "ΔH_kJ_per_mol": 426, "log10_of_the_prefactor_of_exp(−ΔH/RT)_per_s": 17.4}}, "400 °C": {"log10_of_the_rate_per_s": {"ωB97M-V": -15.7, "PBE0-D3(BJ)": -14.4, "r²SCAN-D4": -15.1, "ωB97M(2)": -15.6, "CCSD(T)": -15.6}, "spread_across_methods_in_powers_of_ten": 1.3, "in_ωB97M-V": {"set_by": "the products' parting", "ΔH_kJ_per_mol": 426, "log10_of_the_prefactor_of_exp(−ΔH/RT)_per_s": 17.4}}}, "species": [{"species": "InF3", "name": "indium trifluoride", "formula": "F3In", "spin": "singlet", "starts_relaxed": {"by the learned potential": 16, "by DFT, until clearly higher": 3}, "in_PBE0-D3(BJ)": {"bonds_to_the_centre": [{"ligand": "F", "count": 3, "distances_Å": {"In–F": 1.919}, "bond_order": 0.68, "relaxed_force_constant_N_per_m": 374, "ligand's_intrinsic_charge_e": -0.58}], "angles_degrees": {"F–In–F": [120]}, "centre's_charge_e": {"intrinsic": 1.74, "Bader": 2.08}, "dipole_moment_D": 0.02, "highest_filled_level_eV": -11.18, "orbital_gap_eV": 7.74, "zero_point_energy_kJ_per_mol": 13.5, "entropy_at_298_K_J_per_mol_K": 309, "strongest_harmonic_infrared_bands_[cm⁻¹,km/mol]": [[123, 62], [143, 54], [636, 203]], "atoms_Å": "In 0.000 0.000 0.000; F 0.510 -1.172 -1.431; F -0.026 1.899 -0.272; F -0.483 -0.725 1.710"}}, {"species": "InF2", "name": "indium difluoride", "formula": "F2In", "spin": "doublet", "⟨S²⟩_in_ωB97M-V": 0.754, "starts_relaxed": {"by the learned potential": 8, "by DFT, until clearly higher": 3}, "in_PBE0-D3(BJ)": {"bonds_to_the_centre": [{"ligand": "F", "count": 2, "distances_Å": {"In–F": 1.957}, "bond_order": 0.69, "relaxed_force_constant_N_per_m": 303, "ligand's_intrinsic_charge_e": -0.58}], "angles_degrees": {"F–In–F": [117]}, "centre's_charge_e": {"intrinsic": 1.17, "Bader": 1.41}, "centre's_intrinsic_spin_population": 0.76, "dipole_moment_D": 3.26, "highest_filled_level_eV": -7.68, "orbital_gap_eV": 3.01, "zero_point_energy_kJ_per_mol": 7.5, "entropy_at_298_K_J_per_mol_K": 291, "strongest_harmonic_infrared_bands_[cm⁻¹,km/mol]": [[125, 21], [554, 42], [571, 115]], "atoms_Å": "In 0.000 0.000 0.000; F 0.959 0.403 -1.657; F 0.882 -1.214 1.255"}}, {"species": "F", "name": "fluorine atom", "formula": "F", "smiles": "[F]", "spin": "doublet", "⟨S²⟩_in_ωB97M-V": 0.752}], "run_times": ["search over shapes, conformers and spins, with the learned potential OrbMol-v2, 2 runs (3 to 4 atoms): 11 to 17 s each on 4 vCPUs (AMD EPYC).", "PBE0-D3(BJ) relaxations and vibrations, in the DFT code, 3 runs (1 to 4 atoms): 4 to 81 s each on 4 vCPUs (AMD EPYC).", "single points in four functionals, with PBE0's charges and bond orders, in the DFT code, 3 runs (1 to 4 atoms): 3 to 35 s each on 4 vCPUs (AMD EPYC).", "PBE0 single points without and with spin–orbit coupling, in the DFT code, 3 runs (2 to 4 atoms): 3 to 17 s each on 4 vCPUs (AMD EPYC).", "CCSD(T) in a triple-zeta basis, and MP2 in a quadruple-zeta one, in the DFT code (4 atoms): 13 s on 8 vCPUs (AMD EPYC).", "CCSD(T) in a triple-zeta basis, and MP2 in a quadruple-zeta one, in the DFT code, 2 runs (1 to 3 atoms): 4 to 14 s each on 4 vCPUs (AMD EPYC).", "PBE0-D3(BJ) single points of the two unrelaxed fragments, in the DFT code (3 atoms): 6 s on 4 vCPUs (AMD EPYC)."]}